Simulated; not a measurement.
{"property": "capture of carriers at a defect's level", "host": "wurtzite AlN", "formula": "AlN", "space_group": "P6_3mc", "defect": "Hf on a site of Al next to Hf on a site of Al", "symbol": "Hf_Al–Hf_Al", "level": "(0/-1)", "series": ["Capture at the levels of Hf_Al–Hf_Al in wurtzite AlN", "Capture at the (0/-1) level of Hf_Al in wurtzite AlN, alone and with a neighbouring defect"], "method": "Every value is calculated by DFT, and not measured, in our plane-wave PAW DFT code. Each is under its method's name: the screened hybrid HSE06; DD-r²SCAN, which is r²SCAN with a share of 1/ε∞ = 0.236 of unscreened exact exchange; the middle-range hybrid HISS; or plain r²SCAN, whose gap is too narrow. The cell has 160 sites, on r²SCAN's lattice, with one mean-value k-point and smooth cutoffs centred on 480 eV (HSE06 and HISS) and 510 eV (DD-r²SCAN and r²SCAN). Each charge's start came from a search of many sites, shapes and spins in r²SCAN and HSE06, on an earlier build. HSE06 relaxed those starts. To find two states that a downhill path joins, one charge's structure is then given the other charge and relaxed. Each method relaxed both states at those spins, and followed each along the line through the minima, with closed shells kept unpolarised. Lower electronic states were searched for at both minima's structures, and not at the other points. The points take a looser SCF tolerance than the default, which moved a test's energy by under 0.2 meV. Where the carrier leaves its orbital on the defect, the difference of the two curves is extended as a straight line. Levels have Kumagai and Oba's correction (Phys. Rev. B 89, 195205), and count from that method's own band edges. The ions beyond the cell are added, as a second vibration that a point charge displaces, to the relaxation energies, Huang–Rhys factors, light, barriers and cross-sections. Cross-sections follow Alkauskas, Yan and Van de Walle (Phys. Rev. B 90, 075202), on each method's anharmonic curves. All take HSE06's electron–phonon coupling with the bands within 26 meV of the edge, uncorrected for the cell's charge, and a point charge's Sommerfeld factor at HSE06's harmonic mean mass. That analysis is by our own code. There is no spin–orbit coupling, dispersion term, vibrational entropy or narrowing of the gap by vibrations.", "lab_check": {"result": "This kind missed most of the marks that were set before it was compared with measurements. Only its levels passed. The figures are HSE06's, mostly for Si, Ge and GaN, and no gate oxide or silicon nitride was checked.", "levels": "Passed in HSE06 and DD-r²SCAN, and missed in the other two. 55 of 57 were found, and missed by 0.13 eV on average (10% of the gap), and by up to 0.67. DD-r²SCAN's missed by 0.13, HISS's by 0.18 and r²SCAN's by 0.28. Differences within a host missed by 0.14 eV, which is 90% of their mean size, though those over 0.2 eV had the right sign in 93% of pairs. The only three in oxides (Ga₂O₃ and ZnO) were all about 0.4 eV too shallow (34 to 71% of their depth). HSE06's gaps of GaN and AlN are 8% too narrow, and the other hybrids' 5 to 16% too wide. Oxides' gaps may be further off.", "relaxation_energies": "Missed. 20 were too large by 0.17 eV on average (53% of the measured mean), as an offset and not a factor, and the other hybrids' were larger still. In GaN about 0.07 eV of that comes from how the measured ones are defined. Changes within a host were good to 28%, and those over 0.1 eV had the right sign in 96% of pairs. Ten phonon energies were 37% too low, largely as they leave out the ions beyond the cell.", "light": "Missed. All 16 energies were too low, by 0.45 eV on average (17%; DD-r²SCAN's missed by 12% and HISS's by 11%) and by up to 1.3 in ZnO, though changes over 0.2 eV within a host all had the right sign. Ten widths in GaN were within 11% on average, but their order was unreliable.", "cross_sections": "Missed badly. 30 of 44 got a value. The 16 that release under three times their relaxation energy were off by a median factor of 10, and by up to 10⁵. The other 14 were off by a median factor of about 6,000, and by up to 10¹⁰ or more, nearly all too low, as were all 7 at attractive centres.", "barriers": "Missed. The cross-sections' own had a value for only 11, which missed by 0.02 eV on average, or as much as their size. Of the 16 classical barriers on the curves, 8 were under 0.1 eV, and the rest were 0.12 to 2.3 eV. So a high barrier or a small cross-section here doesn't show that the real capture is slow."}, "known_error": "A random sample, of 69 levels of 25 defects, was repeated in HSE06 in a cell about twice as large, at one k-point. In gaps over 2 eV the levels moved by 0.3% of the gap on average, the relaxation energies by 1.5% of their mean and the barriers by 5% of theirs. In narrower gaps those were 1.3%, 7% and 27%, the last mostly in a few cases. Cross-sections typically moved under twofold, but at worst by over 10⁵ (in Ge). By the later, fuller set of those repeats, about one in nine distances between the minima, and one in seven Huang–Rhys factors, moved by 10% or more. Searching 26 crossings in all coordinates changed their barriers by about 20% of their mean, and lowered 5 by over 0.1 eV. In a small cell, VASP's HSE06 repeated 172 sums of the two relaxation energies to 0.3% of their mean in the wider gaps, and to 0.5% in the narrower. In one more it ended in another electronic state, and was 55% higher. A barrier that rests on an extended curve is rough. Searching 61 defects again, with three times the random moves, found a lower state at 7 of their 183 stable charges (4%).", "definitions": "Q is the mass-weighted distance along the straight line from the higher charge's minimum (x = 0) to the lower's (x = 1). A charge's relaxation energy is its energy at the other's structure above its own minimum. Its phonon energy is from the cell's curvature along Q about that minimum, and its Huang–Rhys factor counts the phonons in its relaxation. A barrier on the curves is the least classical energy at which the two states meet, with the carrier at its band's edge. Tunnelling or a crossing off the line can make a real activation energy far lower, and a repulsive centre's field adds to it. Marcus's is (released − λ)²/4λ, for the mean relaxation energy λ, where the two are within twofold. A capture is inverted if it releases more than the final charge's relaxation energy. Light's energies are vertical ones, between the level and that band's edge. They're given where they lie in the gap and both charges keep the carrier on the defect, and don't show that it glows. A width is at half height, for a Gaussian. It takes one vibration along the line for all those in the cell, and so is narrower than they would give wherever soft and stiff ones both take part. A cross-section is for direct capture by many phonons alone, into one final structure, and is the coefficient over √(3kT/m), with the density-of-states mass. It leaves out capture through excited or hydrogen-like states, other vibrations, Auger capture and light, so a real one can be far larger. The carrier is taken to be in its band, though many oxides trap holes by themselves. A host's atom between the sites, with an empty site beside it, has sometimes just swung aside by about 1 Å, with its bonds whole. A small v is a vacancy.", "notes_with_values_in_HSE06_unless_they_name_another_method": ["Some of these results are doubtful; see the notes after them."], "band_gap_eV": {"HSE06": 5.59, "DD-r²SCAN": 6.65, "HISS": 6.62, "r²SCAN": 4.91}, "level_above_valence_band_eV": {"HSE06": 5.02, "DD-r²SCAN": 5.59, "HISS": 5.58, "r²SCAN": 4.47}, "distance_between_the_minima_u½Å": {"HSE06": 1.77, "DD-r²SCAN": 2.09, "HISS": 1.77, "r²SCAN": 2.15}, "longest_move_of_an_atom_Å": {"HSE06": 0.14, "DD-r²SCAN": 0.13, "HISS": 0.15, "r²SCAN": 0.12}, "part_of_each_relaxation_energy_from_ions_beyond_the_cell_eV": 0.2, "states": [{"charge": 0, "net_spin_μB": 2, "structure_in_HSE06": "One Hf lies on a 4-fold site of Al, with 5 N at 2.05 to 2.90 Å. One Hf lies on a 4-fold site of Al, with 5 N at 2.05 to 2.91 Å. Those two atoms are 2.89 Å apart.", "relaxation_energy_eV": {"HSE06": 0.78, "DD-r²SCAN": 0.76, "HISS": 0.82, "r²SCAN": 0.7}, "phonon_energy_meV": {"HSE06": 39, "DD-r²SCAN": 33, "HISS": 41, "r²SCAN": 30}, "Huang_Rhys_factor": {"HSE06": 17.0, "DD-r²SCAN": 19.0, "HISS": 17.0, "r²SCAN": 18.0}}, {"charge": -1, "net_spin_μB": 1, "structure_in_HSE06": "One Hf lies on a 4-fold site of Al, with 5 N at 2.04 to 2.93 Å. One Hf lies on a 4-fold site of Al, with 5 N at 2.04 to 2.94 Å. Those two atoms are 2.84 Å apart.", "relaxation_energy_eV": {"HSE06": 0.69, "DD-r²SCAN": 0.71, "HISS": 0.74, "r²SCAN": 0.65}, "phonon_energy_meV": {"HSE06": 38, "DD-r²SCAN": 32, "HISS": 39, "r²SCAN": 30}, "Huang_Rhys_factor": {"HSE06": 15.0, "DD-r²SCAN": 18.0, "HISS": 15.0, "r²SCAN": 17.0}}], "electron_capture": {"reaction": "Hf_Al–Hf_Al(0) + e⁻ → Hf_Al–Hf_Al(-1)", "centre": "neutral", "energy_released_eV": {"HSE06": 0.58, "DD-r²SCAN": 1.06, "HISS": 1.04, "r²SCAN": 0.43}, "barrier_rests_on_an_extended_curve_in": "DD-r²SCAN", "barrier_on_the_curves_eV": {"HSE06": 0.01, "DD-r²SCAN": 0.05, "HISS": 0.04, "r²SCAN": 0.02}, "Marcus's_barrier_eV": {"HSE06": 0.01, "DD-r²SCAN": 0.03, "HISS": 0.02, "r²SCAN": 0.02}, "emitted_light_eV": {"DD-r²SCAN": 0.34, "HISS": 0.3}, "absorbed_light_that_frees_the_carrier_eV": {"HSE06": 1.36, "DD-r²SCAN": 1.82, "HISS": 1.86, "r²SCAN": 1.13}, "direct_multiphonon_cross_section_at_300_K_cm²": {"HSE06": 9e-15, "DD-r²SCAN": 5.6e-15, "HISS": 5.1e-15, "r²SCAN": 7.8e-15}, "its_range_among_the_hybrids_in_decades": 0.2, "in_HSE06": {"coupling_eV_per_u½Å": 0.049, "coupling_taken_at": "Hf_Al–Hf_Al(-1)", "Sommerfeld_factor_at_300_K": 1.0, "coefficient_at_300_K_cm³_per_s": 1.9e-07, "cross_section_cm²": {"150 K": 1.4e-14, "450 K": 6.6e-15}, "its_activation_energy_near_300_K_eV": -0.02}}, "hole_capture": {"reaction": "Hf_Al–Hf_Al(-1) + h⁺ → Hf_Al–Hf_Al(0)", "centre": "attractive", "energy_released_eV": {"HSE06": 5.02, "DD-r²SCAN": 5.59, "HISS": 5.58, "r²SCAN": 4.47}, "barrier_on_the_curves_eV": {"HSE06": "over 2.5", "DD-r²SCAN": "over 2.5", "HISS": "over 2.5", "r²SCAN": "over 2.5"}, "Marcus's_barrier_eV": {"HSE06": "over 2.5", "DD-r²SCAN": "over 2.5", "HISS": "over 2.5", "r²SCAN": "over 2.5"}, "emitted_light_eV": {"HSE06": 4.24, "DD-r²SCAN": 4.83, "HISS": 4.76, "r²SCAN": 3.78}, "its_width_at_0_K_eV": {"HSE06": 0.51, "DD-r²SCAN": 0.48, "HISS": 0.52, "r²SCAN": 0.46}, "absorbed_light_that_frees_the_carrier_eV": {"DD-r²SCAN": 6.3, "HISS": 6.32}, "doubts_on_the_cross_section": "In HSE06 the capture releases over three times its relaxation energy, where one vibration gives far too little, and other routes usually take over. An attractive centre often captures much faster through its hydrogen-like states.", "direct_multiphonon_cross_section_at_300_K_cm²": {"HSE06": "under 1e-24", "DD-r²SCAN": "under 1e-24", "HISS": "under 1e-24", "r²SCAN": "under 1e-24"}, "in_HSE06": {"coupling_eV_per_u½Å": 0.0012, "coupling_taken_at": "Hf_Al–Hf_Al(0)", "Sommerfeld_factor_at_300_K": 16.0}}, "agreement_between_methods": {"the_level_lies": {"in the gap's upper half": "HSE06, DD-r²SCAN, HISS and r²SCAN"}, "the_lower_barrier_on_the_curves_is": {"the electron's": "HSE06, DD-r²SCAN, HISS and r²SCAN"}, "the_electron's_capture_is": {"not inverted": "HSE06 and r²SCAN", "inverted": "DD-r²SCAN and HISS"}, "the_hole's_capture_is": {"inverted": "HSE06, DD-r²SCAN, HISS and r²SCAN"}, "range_of_λ_among_the_hybrids_as_percent_of_its_mean": 6}, "atoms_in_HSE06": {"orbital_that_takes_the_carrier": "By Löwdin's projections at x = 0.5 and one k-point, which can make like atoms differ, it has 27% on Hf2 (mostly d), 27% on Hf1 (mostly d) and 11% on Al1 (mostly p), and 2% on the half of the atoms that is furthest from the defect.", "bonds_and_near_distances_that_change_most_Å_from_0_to_-1": ["N6–Hf1 2.129 → 2.207", "N7–Hf2 2.132 → 2.210", "N9–Al1 1.880 → 1.946", "Al1–N8 1.913 → 1.957", "Al3–N2 1.840 → 1.802", "N1–Al2 1.839 → 1.800"], "columns": "atom | place at x = 0, in Å from the defect's middle | move to x = 1, in Å | moments at x = 0 and 1, in μB | Bader charges likewise", "nearest_atoms": ["Hf1 | -0.72 -1.25 0.00 | 0.06 -0.01 0.01 | 0.56 0.26 | 1.96 1.69", "Hf2 | 0.72 1.25 0.00 | 0.04 -0.05 0.01 | 0.55 0.25 | 1.96 1.71", "N1 | 2.51 0.41 -0.54 | 0.07 0.07 -0.02 | 0.05 0.01 | -2.35 -2.35", "N2 | 0.90 -2.39 -0.54 | -0.03 -0.10 -0.01 | 0.05 0.01 | -2.35 -2.35", "N3 | -1.15 0.67 -0.64 | -0.01 0.01 0.02 | 0.10 0.04 | -2.20 -2.22", "N4 | -0.84 -1.34 2.11 | 0.00 -0.01 0.01 | 0.04 0.03 | -2.34 -2.36", "N5 | 0.74 1.40 2.12 | 0.01 0.01 0.02 | 0.03 0.03 | -2.34 -2.36", "N6 | -2.52 -2.27 -0.51 | -0.03 0.00 -0.01 | 0.04 0.01 | -2.34 -2.38", "N7 | 0.70 3.32 -0.51 | -0.01 0.02 -0.01 | 0.04 0.01 | -2.34 -2.38", "Al1 | 2.32 -1.34 0.12 | -0.12 0.07 -0.02 | 0.09 0.02 | 2.47 2.42", "Al2 | 3.91 1.39 0.13 | 0.03 0.04 0.01 | 0.01 0.00 | 2.48 2.48", "Al3 | 0.75 -4.10 0.13 | -0.02 -0.05 0.01 | 0.01 0.00 | 2.48 2.48", "N8 | 2.28 -1.32 2.03 | 0.00 0.00 0.02 | 0.02 0.01 | -2.49 -2.49", "N9 | 3.87 -2.24 -0.46 | -0.06 0.03 0.01 | 0.00 0.00 | -2.48 -2.48"]}, "curves_in_HSE06": {"columns": "x | Q in u½Å | the cell's energy in eV above its own minimum, of Hf_Al–Hf_Al(0) | of Hf_Al–Hf_Al(-1). Brackets mark a point that the curve leaves out, as one charge's electrons are changing their state there or before it, and a dash one that wasn't obtained.", "points": ["-2.19 | -3.88 | 2.593 | –", "-1.60 | -2.83 | 1.396 | –", "-1.04 | -1.84 | 0.597 | –", "-0.50 | -0.88 | 0.137 | (1.007)", "0.00 | 0.00 | 0.000 | 0.486", "0.25 | 0.44 | 0.035 | 0.282", "0.50 | 0.89 | 0.143 | 0.128", "0.75 | 1.33 | 0.323 | 0.033", "1.00 | 1.77 | 0.578 | 0.000", "1.52 | 2.69 | 1.353 | 0.153", "2.02 | 3.58 | 2.434 | 0.617", "2.51 | 4.45 | 3.831 | 1.416", "3.01 | 5.33 | 5.610 | 2.617"]}, "host_crystal": {"primitive_cell_Å": ["3.1071 0.0000 0.0000", "-1.5536 2.6908 0.0000", "0.0000 0.0000 4.9789"], "supercell_matrix": [[-4, 0, 0], [1, -2, 2], [2, 5, 0]], "nearest_image_Å": 12.4, "means_over_directions_in_r²SCAN": {"optical_permittivity": 4.24, "static_permittivity": 8.23, "mean_longitudinal_optical_phonon_meV": 113}, "masses_of_one_band_and_valley_in_HSE06": {"electron": {"density_of_states": 0.3, "harmonic_mean": 0.3}, "hole": {"density_of_states": 1.6, "harmonic_mean": 0.64}}}, "notes_on_the_results": {"notes_with_values_in_HSE06_unless_they_name_another_method": ["In the search for starts Hf_Al–Hf_Al(0) had another spin within 0.1 eV, so its spin is undecided.", "This Hf_Al–Hf_Al(-1) lies 0.04 eV above the lowest that was found at that charge. The level between the two charges' lowest states is at 4.97 eV from the valence band's edge."]}, "run_times": ["HSE06 relaxation and search for lower electronic states in our DFT code, 3 runs (160 atoms): 25 to 36 s each on one H100.", "HSE06 in our DFT code: both charges' relaxations, the points of both curves, and the searches for lower electronic states (160 atoms): 223 s on one H100.", "HSE06 relaxation of the perfect supercell, and band edges in the primitive cell, in our DFT code (160 atoms): 16 s on one H200.", "HSE06 electron–phonon couplings with the band edges in our DFT code (160 atoms): 112 s on one H100.", "DD-r²SCAN in our DFT code: both charges' relaxations, the points of both curves, and the searches for lower electronic states (160 atoms): 315 s on one H100.", "DD-r²SCAN relaxation of the perfect supercell, and band edges in the primitive cell, in our DFT code (160 atoms): 17 s on one H200.", "HISS in our DFT code: both charges' relaxations, the points of both curves, and the searches for lower electronic states (160 atoms): 324 s on one H100.", "HISS relaxation of the perfect supercell, and band edges in the primitive cell, in our DFT code (160 atoms): 34 s on one H200.", "r²SCAN in our DFT code: both charges' relaxations, the points of both curves, and the searches for lower electronic states (160 atoms): 1,057 s on 32 vCPUs (AMD EPYC 9755).", "r²SCAN relaxation of the perfect supercell, and band edges in the primitive cell, in our DFT code (160 atoms): 12 s on one H200."]}